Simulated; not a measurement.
{"formula": "YScNi2Si4", "space_group": "Amm2", "property": "plasma frequency and Fermi velocity", "method": {"name": "r²SCAN", "program": "The DFT code and BoltzTraP2 26.3.1", "known_error": "In our tests on 28 metals, its plasma frequencies missed the measured ones by 13% in the median and were mostly too high, most of all in the magnets Fe and FeSn, at 1.7 and 2.6 times the measured."}, "notes": ["BoltzTraP2 interpolated the bands from 318 irreducible k-points. The sums over the Fermi surface are at 300 K, without spin–orbit coupling. The plasma frequency is Drude's, unscreened. All electrons are taken to have one mean free path λ, which isn't calculated. Correlations that make electrons heavier are left out."], "values": {"plasma_frequency_eV": 4.61, "rms_fermi_velocity_1e5_m_per_s": 6.03, "resistivity_times_mean_free_path_1e-16_ohm_m2": 14.9, "lowest_plasma_frequency_eV": 3.87, "highest_plasma_frequency_eV": 4.96, "resistivity_times_mean_free_path_along_best_axis_1e-16_ohm_m2": 13.2, "resistivity_times_mean_free_path_along_worst_axis_1e-16_ohm_m2": 19.9}, "structure": {"cell": {"a": 3.888, "b": 3.882, "c": 16.385}, "sites": [["Y", "2a", 0, 0, 0], ["Sc", "2b", 0.5, 0, 0.2099], ["Ni", "2a", 0, 0, 0.7803], ["Ni", "2b", 0.5, 0, 0.429], ["Si", "2a", 0, 0, 0.3534], ["Si", "2a", 0, 0, 0.6471], ["Si", "2b", 0.5, 0, 0.5671], ["Si", "2b", 0.5, 0, 0.8525]], "relaxed_in": "r²SCAN", "starting_structure": "a calculated one from the Open Quantum Materials Database"}, "ground_state": {"method": "r²SCAN", "program": "dft", "energy_above_hull_meV_per_atom": 12, "magnetic_order": "none"}, "notes_on_the_results": {"notes": ["The plasma frequency is 4.96 eV along a, 4.93 along b and 3.87 along c, with a root mean square of 4.61. On their own k-mesh, these sums have 0.35 states per eV and atom at the Fermi level.", "The resistivity times λ is 13.2 × 10⁻¹⁶ Ω m² along a, 13.2 along b and 19.9 along c, with a harmonic mean of 14.9."]}, "run_times": {"this_property": ["r²SCAN single point with band energies (8 atoms, 360 k-points, bands at 116 k-points): 23 s on 4 vCPUs (AMD EPYC).", "r²SCAN single point with band energies, 2 runs (8 atoms, 360 k-points): 9 s (bands at 318 k-points) and 14 s (bands at 320 k-points) on 16 vCPUs (AMD EPYC).", "BoltzTraP2, band interpolation and Boltzmann transport, 2 runs (8 atoms, 5 bands): 6 s (116 irreducible k-points) and 7 s (318 irreducible k-points) on 4 vCPUs (AMD EPYC).", "Together these used 8.5 vCPU-minutes."]}}